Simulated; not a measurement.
{"formula": "BeAl2O4", "space_group": "Pnma", "property": "relaxed structure and ground state", "method": {"name": "r²SCAN", "program": "dft", "in_general": "The crystal is relaxed with density functional theory in a plane-wave PAW code, using r²SCAN, a meta-GGA functional, with spin. DFT starts from a learned potential's guess (PET-MAD or PET-OMat) where that lies near the starting structure, and from the starting structure too where the guess goes far. A few collinear magnetic orders are tried wherever a moment survives, and the relaxation keeps the starting symmetry unless such an order lowers it. All this is at 0 K, for perfectly ordered crystals, without zero-point energy, spin–orbit coupling, a Hubbard U or long-range dispersion forces."}, "values": {"volume_Å3_per_atom": 8.13, "density_g_per_cm3": 3.71, "formation_energy_eV_per_atom": -3.232, "cohesive_energy_eV_per_atom": 6.42, "band_gap_eV": 7.35, "least_direct_gap_eV": 7.35, "magnetic_order": "none"}, "structure": {"cell": {"a": 9.403, "b": 5.473, "c": 4.422}, "sites": [["Be", "4c", 0.0925, 0.25, 0.4328], ["Al", "4a", 0, 0, 0], ["Al", "4c", 0.2726, 0.25, 0.9949], ["O", "4c", 0.0903, 0.25, 0.7868], ["O", "4c", 0.4333, 0.25, 0.241], ["O", "8d", 0.1632, 0.0157, 0.2568]], "relaxed_in": "r²SCAN", "starting_structure": "a measured one from the Crystallography Open Database", "before_relaxation": {"space_group": "Pnma", "cell": {"a": 9.396, "b": 5.471, "c": 4.424}, "sites": [["Be", "4c", 0.0929, 0.25, 0.4333], ["Al", "4a", 0, 0, 0], ["Al", "4c", 0.2731, 0.25, 0.9949], ["O", "4c", 0.0901, 0.25, 0.7874], ["O", "4c", 0.433, 0.25, 0.2422], ["O", "8d", 0.1631, 0.0154, 0.2568]]}}, "measured": ["Measured at 298 K: a = 9.396 Å, b = 5.471 Å and c = 4.424 Å (Hazen and Finger, Physics and Chemistry of Minerals, 1987; COD 9005861). The relaxed volume is 0.1% larger. In the measured cell, the relaxed fractional coordinates put every atom within 0.01 Å of its measured place."], "notes_on_the_results": {"notes": ["Relaxed BeAl₂O₄: space group Pnma, 28 atoms in the primitive cell, 8.13 Å³ per atom, 3.71 g/cm³", "Neighbours: Be has 4 O (1 at 1.57, 2 at 1.64 and 1 at 1.68 Å) [BeO₄ tetrahedron, angles 98 to 119°]. Al1 has 6 O (2 at 1.87, 2 at 1.89 and 2 at 1.91 Å) [AlO₆ octahedron, angles 83 to 97°]. Al2 has 6 O at 1.86 to 2.01 Å [AlO₆ octahedron, angles 79 to 100°]. O1 has 1 Be at 1.57 Å and 3 Al (2 at 1.87 and 1 at 1.95 Å). O2 has 1 Be at 1.68 Å and 3 Al (1 at 1.86 and 2 at 1.89 Å). O3 has 1 Be at 1.64 Å and 3 Al (1 at 1.89, 1 at 1.91 and 1 at 2.01 Å). The shortest Be–Al distance is 2.51 Å, Al–Al 2.74 Å and Be–Be 3.30 Å.", "Formation energy: −3.232 eV per atom, from hcp Be (space group P6_3/mmc), fcc Al (space group Fm-3m) and O₂ molecules.", "Cohesive energy: 6.42 eV per atom, from free atoms. The elements' own are Be 3.80, Al 3.59, O 2.84.", "Magnetism: no moments survive from a start with parallel spins.", "Band gap (r²SCAN): 7.35 eV, direct, at Γ."]}, "run_times": {"this_calculation": ["r²SCAN single point (28 atoms, 48 k-points, spin-polarised): 46 s on 4 vCPUs (Intel Xeon).", "r²SCAN single point (28 atoms, 180 k-points): 14 s on 16 vCPUs (Intel Xeon).", "r²SCAN relaxation (28 atoms, 48 k-points, 4 steps): 27 s on 16 vCPUs (Intel Xeon).", "r²SCAN single point with band energies (28 atoms, 48 k-points, bands at 86 k-points): 19 s on 16 vCPUs (Intel Xeon).", "r²SCAN single point with band energies (28 atoms, 48 k-points, bands at 4 k-points): 14 s on 4 vCPUs (Intel Xeon).", "Together these used 20 vCPU-minutes."]}}